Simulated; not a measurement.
{"property": "formation energy and charge levels of a defect in a 2D semiconductor or insulator", "host": "monolayer WSSe (Janus 2H)", "formula": "WSSe", "defect": "Ta on a site of W", "symbol": "Ta_W", "series": ["Atoms on a site of W, in monolayer WSSe, with what is put in changing", "Monolayers with Ta on the site of a cation, with the host changing"], "method": "Plane-wave PAW DFT in our DFT code, on a free-standing monolayer that repeats only in its plane, with no symmetry and no vibrations. r²SCAN+rVV10 made 57 rough relaxations in a cell of 48 sites at one k-point, from different sites, remade bonds, random moves and net spins, and from the lowest neutral shapes among 120 relaxations in the learned potential PET-MAD and in another. r²SCAN+rVV10 relaxed the lowest few at each charge in the main cell of 108 sites at Γ, and HSE06, which has no dispersion here, relaxed the lowest few of those, and each charge's shape at the next. r²SCAN+rVV10 also tried HSE06's lowest. rev-vdW-DF2 relaxed only r²SCAN+rVV10's lowest, or failing that HSE06's. Each of these three functionals has its own lattice, which is held. Forces were brought under 0.025 eV/Å. The charges from −2 to +2 were tried. The screened hybrid is a single point on HSE06's structure. It is r²SCAN with a share of exact exchange that follows the sheet's calculated screening, from 7% at short range to 100% at long range. Spin–orbit coupling is only in the values that name it, which are single points with any moment along the normal. Each listed charge's lowest state in the main cell was tested by our DFT code's search for lower electronic states. A charged cell is corrected to a lone defect by our own form of the dielectric-slab correction (after Komsa and others, Phys. Rev. X 4, 031044), with r²SCAN+rVV10's static polarisabilities and the far atoms' potentials.", "lab_check_and_known_error": "This kind missed its lab check for levels, sites and ionisation energies, and passed it for the type of doping. The levels were measured by tunnelling in Mo and W dichalcogenides on substrates, while these sheets are free, and are themselves uncertain by 0.1 to 0.35 eV. With spin–orbit shifts added, HSE06's one-electron levels missed 21 measured depths by 0.30 eV on average (14% of the gap, against a mark of 10%), mostly by being shallower, and ordered 87% of clearly different pairs rightly. Its charge transition levels missed 12 by 0.29 eV (15%), the screened hybrid's by 0.27 (14%), and both ordered only 55% rightly. HSE06 had the measured type of doping in 24 of 26 cases, and the site, shape or spin in 10 of 14, some of them measured on thicker crystals, and two hosts' ionisation energies missed by 3% on average. Before doubtful measurements were set aside those were 25 of 29, 10 of 15 and, for three hosts, 6%. No formation energy was checked against a measurement. In r²SCAN+rVV10, and mostly in Mo and W dichalcogenides, a cell about twice as large moved formation energies and levels by 0.02 eV on average (under 1% of the mean energy or gap), though a shallow carrier's can move by 0.2. In that functional VASP repeated 49 formation energies to 0.02 eV on average (0.7% of their mean size), and 99 levels to under 0.01 eV (0.3% of the gap). In 59 cases from across this kind, a search with three times the starts found an HSE06 state that was over 0.1 eV lower (4% of a typical gap) at 10 of 195 charges, by up to 0.85 eV, though at none in a Mo or W dichalcogenide.", "definitions": "A defect counts as named while its guests stay near their sites and no other atom leaves its own by most of a bond. Other defects of the same atoms, such as swaps, weren't searched in full. Charge transition levels are thermodynamic, between the lowest shapes and spins found at each charge, and include the weakly screened energy of charging a sheet in vacuum. Of the band gaps, only the screened hybrid's and G₀W₀'s have that energy too, so a level just beyond another method's edge (a negative depth) can be inside a free sheet's gap. The screened hybrid's depths can be a few tenths of an eV too large, as its gap is mostly wider than G₀W₀'s and lacks spin–orbit coupling. A substrate or a dielectric would narrow the gap, and make donors and acceptors shallower. A carrier spreads over the cell if its mean weight on the outer half of the atoms is over 60% of that on all. A charge that is only such a carrier isn't counted, and a method that doesn't hold a charge has no value for its levels. A defect that is positive at mid-gap acts as a donor, and one that is negative as an acceptor, while a neutral one may still be a deep trap. There two charges are given where a level lies within 0.1 eV, and a neutral defect's spread carrier counts as given up. The screening length is 2π times the in-plane polarisability. One-electron levels are Kohn–Sham eigenvalues above that method's valence band, aligned by the far atoms with no charge correction. They're among the ten bands on either side of the last filled one, less those that spread over the cell. Without spin or spin–orbit coupling each holds two electrons. HSE06's solid reservoirs have r²SCAN+rVV10's cells, which are scaled to its own minimum unless they hold layers, chains or molecules. In a limit that is rich in one of the host's elements, the monolayer sets the other's, and no further compound is considered. A method in which the monolayer is unstable against its elements has no such limits. Heights count from the bent sheet, and nearest atoms are in Å from the defect's middle, with z along the normal. Moments are Hirshfeld's. A small v is a vacancy.", "notes": ["Ta_W(+1) is counted, in r²SCAN+rVV10 and the runs that start from it, with a net spin of 0 μB.", "Ta_W(+1) has another spin within 0.05 eV in HSE06, so its spin is undecided.", "At the charge +2, HSE06 didn't hold a further hole at the defect.", "At the charge -2, r²SCAN+rVV10 didn't hold a further electron at the defect.", "In the screened hybrid the charge +1 is stable over less than 0.15 eV, which is within the method's error."], "host_values": {"vacuum": "Energies count from the mean of the two faces' vacuum levels. In HSE06 that of the S face, at positive z, lies 0.74 eV above the Se face's.", "lattice_constants_Å": {"HSE06": [3.222], "r²SCAN+rVV10": [3.234], "rev-vdW-DF2": [3.238]}, "bonds_in_HSE06_Å": {"W–S": [2.41], "W–Se": [2.52]}, "band_gap_eV": {"HSE06": 2.24, "screened hybrid": 2.76, "r²SCAN+rVV10": 1.85, "rev-vdW-DF2": 1.74, "r²SCAN+rVV10 with spin–orbit coupling": 1.58, "G₀W₀ from r²SCAN, on HSE06's structure": 2.54}, "valence_band_from_the_vacuum_eV": {"HSE06": -5.82, "screened hybrid": -6.12, "r²SCAN+rVV10": -5.67, "rev-vdW-DF2": -5.64, "r²SCAN+rVV10 with spin–orbit coupling": -5.43}, "static_screening_length_in_r²SCAN+rVV10_Å": 41.2, "formation_energy_eV_per_formula_unit": {"HSE06": -2.31, "r²SCAN+rVV10": -2.05, "rev-vdW-DF2": -1.95}}, "formation_energy_when_neutral_eV": {"from bcc Ta and bcc W": {"HSE06": -0.62, "r²SCAN+rVV10": -0.66, "rev-vdW-DF2": -0.5}}, "charge_with_the_Fermi_level_at_mid_gap": {"HSE06": "-1", "screened hybrid": "-1", "r²SCAN+rVV10": "-1", "rev-vdW-DF2": "-1"}, "charges_stable_within_the_gap": {"HSE06": [0, -1], "screened hybrid": [1, 0, -1]}, "charge_transition_levels": [{"transition": "(+1/0)", "caution": "Some of these results are doubtful; see the notes after them.", "from_the_vacuum_eV": {"HSE06": -6.03, "screened hybrid": -6.02, "r²SCAN+rVV10": -5.94, "rev-vdW-DF2": -5.91}, "above_the_valence_band_eV": {"HSE06": -0.21, "screened hybrid": 0.1, "r²SCAN+rVV10": -0.27, "rev-vdW-DF2": -0.27}, "below_the_conduction_band_eV": {"HSE06": 2.45, "screened hybrid": 2.67, "r²SCAN+rVV10": 2.12, "rev-vdW-DF2": 2.02}, "notes_on_the_results": {"caution": ["The defect overlaps its images, so this value depends on the cell's size. In r²SCAN+rVV10 it moves by -0.12 eV from Γ to the zone's boundary. At the charge +1, r²SCAN+rVV10 has another shape or spin than HSE06, and rev-vdW-DF2 starts from that."]}}, {"transition": "(0/-1)", "caution": "Some of these results are doubtful; see the notes after them.", "from_the_vacuum_eV": {"HSE06": -5.21, "screened hybrid": -5.21, "r²SCAN+rVV10": -5.15, "rev-vdW-DF2": -5.17, "r²SCAN+rVV10 with spin–orbit coupling": -5.02}, "above_the_valence_band_eV": {"HSE06": 0.61, "screened hybrid": 0.91, "r²SCAN+rVV10": 0.51, "rev-vdW-DF2": 0.47, "r²SCAN+rVV10 with spin–orbit coupling": 0.41}, "below_the_conduction_band_eV": {"HSE06": 1.63, "screened hybrid": 1.85, "r²SCAN+rVV10": 1.34, "rev-vdW-DF2": 1.28, "r²SCAN+rVV10 with spin–orbit coupling": 1.17}, "notes_on_the_results": {"caution": ["In r²SCAN+rVV10 with spin–orbit coupling a carrier spreads over the cell, unlike in HSE06."]}}], "agreement_of_the_methods": "HSE06, r²SCAN+rVV10 and rev-vdW-DF2 agree on the sign of the formation energy from the elements, and span 0.16 eV, or 24% of the largest. HSE06, screened hybrid, r²SCAN+rVV10 and rev-vdW-DF2 agree on its charge at mid-gap. From the vacuum, the 4 functionals' (+1/0) levels span 0.12 eV, or 5% of HSE06's gap. From the vacuum, the 4 functionals' (0/-1) levels span 0.06 eV, or 3% of HSE06's gap.", "states": [{"charge": 1, "method": "HSE06", "net_spin_μB": 2, "structure": "One Ta lies 0.05 Å along the normal from a site of W, with 3 S at 2.43 (×2) and 2.46 Å, 3 Se at 2.56 (×2) and 2.58 Å and 6 W at 3.20 (×2), 3.28 (×2) and 3.32 (×2) Å.", "largest_moments_μB": ["Ta 0.24", "W 0.21", "W 0.21", "W 0.20", "W 0.19", "S 0.06"], "Bader_charges_e": ["Ta +1.79"], "one_electron_levels_in_the_gap_eV": {"HSE06": ["0.28: down, empty, 63% on W, 16% on Se, 15% on S, 7% on Ta", "0.38: down, empty, 49% on W, 25% on S, 13% on Se, 13% on Ta"]}, "charge_correction_eV": 0.72, "nearest_atoms": ["Ta 0.00 0.00 0.15", "S 1.63 -0.99 1.65", "S -0.05 1.91 1.65", "S -1.70 -0.98 1.64", "Se -1.68 -0.97 -1.56", "Se -0.04 1.88 -1.59", "Se 1.60 -0.97 -1.59", "W 3.20 -0.01 0.10", "W 1.59 2.78 0.10", "W -3.32 -0.04 0.12", "W -1.70 -2.85 0.12", "W 1.62 -2.85 0.11", "W -1.66 2.83 0.11"], "next_states_found": [{"higher_by_eV": {"HSE06": 0.03}, "net_spin_μB": 0, "structure": "One Ta lies 0.08 Å sideways from a site of W, with 3 S at 2.40 and 2.46 (×2) Å, 3 Se at 2.53 and 2.58 (×2) Å and 6 W at 3.16 (×2), 3.24 (×2) and 3.37 (×2) Å."}]}, {"charge": 0, "method": "HSE06", "net_spin_μB": 1, "structure": "One Ta lies 0.06 Å sideways from a site of W, with 3 S at 2.42 and 2.45 (×2) Å, 3 Se at 2.54 and 2.57 (×2) Å and 6 W at 3.19 (×2), 3.24 (×2) and 3.33 (×2) Å.", "largest_moments_μB": ["W 0.24", "W 0.23", "Ta 0.14"], "Bader_charges_e": ["Ta +1.77"], "one_electron_levels_in_the_gap_eV": {"HSE06": ["0.48: down, empty, 53% on W, 21% on S, 15% on Se, 12% on Ta"], "r²SCAN+rVV10 with spin–orbit coupling": []}, "nearest_atoms": ["Ta 0.00 0.00 0.13", "S 1.62 -0.94 1.65", "S -0.05 1.94 1.63", "S -1.71 -0.92 1.63", "Se -0.05 1.92 -1.59", "Se -1.69 -0.91 -1.59", "Se 1.59 -0.92 -1.62", "W 1.56 -2.78 0.09", "W 3.19 0.04 0.09", "W 1.58 2.83 0.10", "W -1.67 -2.78 0.10", "W -3.33 0.00 0.11", "W -1.66 2.89 0.11"]}, {"charge": -1, "method": "HSE06", "net_spin_μB": 0, "structure": "One Ta lies on a site of W, with 3 S at 2.44 Å, 3 Se at 2.55 Å and 6 W at 3.24 Å.", "Bader_charges_e": ["Ta +1.75"], "one_electron_levels_in_the_gap_eV": {"HSE06": ["0.06: filled, 48% on W, 29% on S, 13% on Se, 11% on Ta"], "r²SCAN+rVV10 with spin–orbit coupling": []}, "charge_correction_eV": 0.77, "nearest_atoms": ["Ta 0.00 0.00 0.10", "S 0.00 1.90 1.63", "S 1.65 -0.95 1.63", "S -1.65 -0.95 1.63", "Se 1.64 -0.94 -1.62", "Se -1.64 -0.95 -1.62", "Se 0.00 1.89 -1.62", "W 1.62 -2.81 0.09", "W 1.62 2.81 0.09", "W -1.62 2.81 0.08", "W 3.24 0.00 0.09", "W -3.24 0.00 0.08", "W -1.62 -2.81 0.09"]}], "run_times": ["r²SCAN+rVV10 single point in our DFT code (48 atoms): 16 s on 4 vCPUs (AMD EPYC).", "r²SCAN+rVV10 rough relaxations of the search, up to eight in turn, in our DFT code, 14 runs (48 atoms): 52 to 1,946 s each on 4 vCPUs (AMD EPYC, Intel Xeon).", "relaxations with a learned potential, and not DFT (48 atoms): 7 s on one shared H100.", "relaxations with the learned potential PET-MAD, and not DFT (48 atoms): 56 s on 16 vCPUs (Intel Xeon).", "r²SCAN+rVV10 single point in our DFT code, 5 runs (108 atoms): 30 to 89 s each on 16 vCPUs (AMD EPYC, Intel Xeon).", "r²SCAN+rVV10 relaxation in our DFT code, 7 runs (108 atoms): 84 to 275 s each on 16 vCPUs (AMD EPYC, AMD EPYC 9755, Intel Xeon).", "HSE06 single point in our DFT code (108 atoms): 14 s on one H200.", "HSE06 relaxation in our DFT code, 5 runs (108 atoms): 11 to 25 s each on one H100.", "HSE06 search for a lower electronic state in our DFT code, 4 runs (108 atoms): 37 to 139 s each on one H100.", "r²SCAN+rVV10 search for a lower electronic state in our DFT code, 3 runs (108 atoms): 298 to 2,422 s each on 16 vCPUs (Intel Xeon).", "screened hybrid single point in our DFT code (108 atoms): 34 s on one H200.", "screened hybrid single point with a search for a lower electronic state in our DFT code, 3 runs (108 atoms): 47 to 101 s each on one H100.", "rev-vdW-DF2 single point in our DFT code (108 atoms): 26 s on 16 vCPUs (AMD EPYC).", "rev-vdW-DF2 relaxation with a search for a lower electronic state in our DFT code, 3 runs (108 atoms): 60 to 284 s each on 16 vCPUs (AMD EPYC, Intel Xeon).", "r²SCAN+rVV10 spin–orbit single point in our DFT code (108 atoms): 15 s on one H200.", "r²SCAN+rVV10 spin–orbit single point with a search for a lower electronic state in our DFT code, 3 runs (108 atoms): 19 to 37 s each on one H100."]}